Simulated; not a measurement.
{"formula": "HgZnS2", "space_group": "Pmn2_1", "property": "band gap", "method": {"name": "HSE06, without phonons or spin–orbit coupling, but for the values that name the coupling", "program": "dft", "known_error": "In our tests on 150 semiconductors to which it gave 1 to 4 eV, HSE06 missed the measured gap by 0.3 eV on average, and was up to about 1 eV too narrow in ionic ones."}, "notes": ["The change that spin–orbit coupling makes to the gap is from HSE06 made self-consistent with it."], "caution": "The crystal's structure or ground state is in some doubt; see the notes after the results.", "values": {"band_gap_eV": 1.49, "gap_type": "direct", "valence_top_at": "Γ", "conduction_bottom_at": "Γ", "least_direct_gap_eV": 1.49, "band_gap_with_spin_orbit_eV": 1.49, "least_direct_gap_with_spin_orbit_eV": 1.49}, "structure": {"cell": {"a": 3.957, "b": 7.012, "c": 6.495}, "sites": [["Hg", "2a", 0, 0.1002, 0], ["Zn", "2a", 0, 0.4212, 0.4962], ["S", "2a", 0, 0.1066, 0.6062], ["S", "2a", 0, 0.4409, 0.1331]], "relaxed_in": "r²SCAN", "starting_structure": "a calculated one from the Alexandria database"}, "ground_state": {"method": "r²SCAN", "program": "dft", "energy_above_hull_meV_per_atom": 39, "band_gap_eV": 0.89, "band_gap_with_spin_orbit_eV": 0.88, "magnetic_order": "none"}, "notes_on_the_results": {"notes": ["The remaining notes are on the crystal's structure and ground state.", "Another structure of this formula, one built by analogy in space group P-4m2, lies 5 meV per atom below the crystal."]}, "run_times": {"this_property": ["HSE06 single point with band energies (8 atoms, 108 k-points, bands at 2 k-points): 23 s on 16 vCPUs (AMD EPYC).", "HSE06 single point (8 atoms, 45 k-points): 11 s on 16 vCPUs (AMD EPYC).", "HSE06+SOC single point (8 atoms, 45 k-points): 49 s on 16 vCPUs (AMD EPYC).", "Together these used 22 vCPU-minutes."]}}